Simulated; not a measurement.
{"formula": "Pb2Cu(PO4)2", "space_group": "C2/m", "property": "electric field gradients and quadrupole couplings", "method": {"name": "r²SCAN+U (U = 3 eV on Cu)", "program": "dft", "known_error": "In our tests on 74 crystals, none a known magnet or with a U, 83 quadrupole couplings lay typically 10% from the measured ones, but small ones can be far off, and in four salts with nearly degenerate d orbitals Fe's Mössbauer splittings were mostly 1.6 to 3 times too large."}, "notes": ["The gradients are for atoms at rest. Vzz is the tensor's principal value of largest size. A coupling is the size of eQVzz/h, for the isotope's tabulated quadrupole moment Q (Stone, IAEA, INDC(NDS)-0833, 2021). A site's number counts its element's sites in the structure's order.", "Spin–orbit coupling is left out, which can move the gradients at and beside Pb. In our tests it moved some heavy elements' by next to nothing, and Bi's in Bi₂Se₃ by over half.", "We haven't compared a gradient at Pb with measurement, so the known error doesn't cover it.", "The gradients are those of the magnetic state, whose order, uneven filling of the orbitals or slight distortion can give a site a gradient or an asymmetry that the structure's symmetry forbids. Where it makes a site's atoms differ, the largest is given. An NQR line leaves out the hyperfine field of that order, which would split it.", "The remaining notes are on the crystal's structure and ground state.", "In our tests on ten oxides and oxychlorides of divalent Cu, the gap in r²SCAN with a U missed measured ones by 0.4 eV on average, and was from 1.0 too narrow to 0.4 too wide.", "r²SCAN+U can choose the wrong magnetic order, or give one to a crystal that really has none.", "Where Cu is beyond divalent, the gap and the moments can be false: r²SCAN with a U gave both to LaCuO₃, whose films are paramagnetic metals (Wang et al., arXiv:2504.07369, 2025)."], "caution": "Some of these results are doubtful; see the notes after them.", "structure": {"cell": {"a": 11.627, "b": 5.118, "c": 6.676, "beta": 105.47}, "sites": [["Pb", "4i", 0.334, 0, 0.2883], ["Cu", "2a", 0, 0, 0], ["P", "4i", 0.3583, 0, 0.7956], ["O", "4i", 0.2305, 0, 0.6531], ["O", "4i", 0.4484, 0, 0.6647], ["O", "8j", 0.1261, 0.2566, 0.0601]], "relaxed_in": "r²SCAN+U (U = 3 eV on Cu)", "starting_structure": "a calculated one, made by putting other elements into a structure from the Materials Project or the Crystallography Open Database and relaxing it with the learned potential PET-OMat"}, "values": {"sites": {"Pb": {"Vzz_1e21_V_per_m2": -9.73, "asymmetry": 0.46}, "Cu": {"Vzz_1e21_V_per_m2": -8.49, "asymmetry": 0.05, "Vzz_axis": "along c", "isotope": "63Cu", "quadrupole_coupling_size_MHz": 45.1, "highest_NQR_line_MHz": 22.6}, "P": {"Vzz_1e21_V_per_m2": -1.35, "asymmetry": 0.97}, "O1": {"Vzz_1e21_V_per_m2": 7.09, "asymmetry": 0.3, "isotope": "17O", "quadrupole_coupling_size_MHz": 4.39, "highest_NQR_line_MHz": 1.29}, "O2": {"Vzz_1e21_V_per_m2": 7.88, "asymmetry": 0.29, "isotope": "17O", "quadrupole_coupling_size_MHz": 4.88, "highest_NQR_line_MHz": 1.44}, "O3": {"Vzz_1e21_V_per_m2": 8.78, "asymmetry": 0.51, "isotope": "17O", "quadrupole_coupling_size_MHz": 5.43, "highest_NQR_line_MHz": 1.56}}}, "ground_state": {"method": "r²SCAN+U", "program": "dft", "energy_above_hull_meV_per_atom": 5, "magnetic_order": "antiferromagnetic"}, "notes_on_the_results": {"notes": ["By Löwdin's projections, Cu's d orbitals hold 9.25 electrons, and dxy + dx²−y² − (dxz + dyz)/2 − dz² is −0.65, with z along the axis of Vzz. These counts move charge from anions to cations, so they compare only between sites with like neighbours, and to about 0.03 electron. A positive imbalance makes Vzz more positive, but uneven p orbitals, which aren't counted, often outweigh it.", "Where the asymmetry is near 1, Vzz's sign and axis say little.", "The remaining notes are on the crystal's structure and ground state.", "The electrons with a U may settle in several states, and this is the lowest that a search found in this cell."]}, "run_times": {"this_property": ["r²SCAN+U single point with electric field gradients (26 atoms, 120 k-points, spin-polarised): 34 s on 16 vCPUs (AMD EPYC).", "r²SCAN+U single point (26 atoms, 120 k-points, spin-polarised): 64 s on 16 vCPUs (Intel Xeon).", "Together these used 26 vCPU-minutes."]}}